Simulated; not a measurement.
{"formula": "Ba3LaO4", "space_group": "I4/mmm", "property": "orbital make-up of the electronic states", "method": {"name": "r²SCAN, with Löwdin's projections of the states", "program": "our DFT code", "known_error": "In our tests on 61 crystals, our DFT code and VASP agreed within 0.05 eV on a centre and 1 point on a share nine times in ten, but another choice of orbitals often changes a share by 10 to 60% of itself, and typically moves a centre by 0.1 eV, or by 0.3 for an early metal's d and 0.7 for a metal's p."}, "notes": ["Our DFT code projects the states on free atoms' orbitals, made orthogonal by Löwdin's method, and our own script averages over energy, so counts and shares are approximate.", "A shell's centre is the mean energy of the middle 80% of its filled states, over all its element's atoms, and its marks are the means around their 10% and 90% points. Its count includes its share of the bonds, so a formally empty shell has one too.", "What a shell has below the lowest energy that is counted, as in the 2s bands of N, O and F, is left out, so its count can be short.", "Energies are from the Fermi level, and states are counted down to −12 eV, or −17 for Ba 5p. A shell may have gaps between its marks, so its centre is a mean and needn't be a level. Weight in a distant band can pull a mark far out, and the centre too.", "Densities of states are of both spins, and are converged to about 5%, except beside narrow peaks and in dips. Those at the Fermi level are averaged over about 0.1 eV, so beside a steep edge they take in its tail.", "The rest of the states lies in shells that aren't named, such as most elements' outer s, or in no orbital, as between the atoms. Most metals' empty p shells aren't projected on, so their neighbours' counts and shares take in part of that weight.", "The empty d shell of Ba is projected on for the shares, and not for the counts.", "The d shells of Ba and La are wide enough to take in part of the neighbours' states, so their weight in the filled states and at the Fermi level can be too high.", "The f shell of La is empty in the free atom, so its count is mixed in from other states, and its weight in the filled states and at the Fermi level depends much on the projection.", "These states are calculated without spin–orbit coupling, which would split Ba 5p."], "structure": {"cell": {"a": 5.418, "c": 10.921}, "sites": [["Ba", "2a", 0, 0, 0], ["Ba", "4d", 0, 0.5, 0.25], ["La", "2b", 0, 0, 0.5], ["O", "4c", 0, 0.5, 0], ["O", "4e", 0, 0, 0.2787]], "relaxed_in": "r²SCAN", "starting_structure": "a calculated one from the Alexandria database"}, "values": {"filled_shells": {"Ba 5p": {"electrons_per_atom": 5.8, "centre_eV": -13.96, "lower_mark_eV": -14.6, "upper_mark_eV": -13.1}, "La 5d": {"electrons_per_atom": 1.5, "centre_eV": -3.63, "lower_mark_eV": -5.1, "upper_mark_eV": -0.2}, "La 4f": {"electrons_per_atom": 0.2, "centre_eV": -3.93, "lower_mark_eV": -4.8, "upper_mark_eV": -1.1}, "O 2p": {"electrons_per_atom": 5.1, "centre_eV": -4.35, "lower_mark_eV": -5.0, "upper_mark_eV": -3.7}}, "states_at_the_fermi_level_per_eV_per_atom": 0.23, "mean_states_per_eV_per_atom_in_ranges_from_the_fermi_level": {"−1.5 to 0 eV": 0.083, "−0.3 to 0 eV": 0.21, "0 to 0.3 eV": 0.26, "0 to 1.5 eV": 0.49}, "shares_at_the_fermi_level_percent": {"Ba 5d": 63, "La 5d": 25, "O 2p": 5, "La 4f": 4, "the rest": 3}, "states_at_the_fermi_level_per_eV_per_atom_of_its_element": {"Ba 5d": 0.39, "La 5d": 0.47, "La 4f": 0.081, "O 2p": 0.024}}, "ground_state": {"method": "r²SCAN", "program": "our DFT code", "energy_above_hull_meV_per_atom": 69, "magnetic_order": "none"}, "notes_on_the_results": {"notes": ["Within 1.5 eV of the Fermi level the density of states, per eV and atom and averaged over about 0.1 eV, is highest (0.81) at +1.30 eV. Unaveraged, it is under 0.002, as in a gap or a very light band, from about −3.29 to −1.04 eV."]}, "run_times": {"this_property": ["Our DFT code, r²SCAN single point with density of states, 2 runs (8 atoms, 8×8×8 k-mesh, 14×14×14 k-mesh for the density of states): 14 to 15 s each on 16 vCPUs (AMD EPYC).", "Of these, the runs added for the analysis of the shells (methods run: r²SCAN) used 4.0 vCPU-minutes.", "Of these, the runs added for the analysis of the Fermi level (methods run: r²SCAN) used 3.7 vCPU-minutes.", "A calculation may also rest on runs that weren't added for it."]}}